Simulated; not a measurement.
{"formula": "K3Ce2AcS6", "space_group": "C2/m", "property": "refractive index and optical absorption", "method": {"name": "r²SCAN+rVV10 by independent particles, moved to HSE06's gap, without excitons, local fields, phonons or spin–orbit coupling", "program": "dft", "known_error": "We have no test on magnets, and in our tests on 54 other crystals with direct gaps over 1.2 eV, it missed the refractive index measured below the gap by 3% on average."}, "notes": ["Spin–orbit coupling, which is left out, splits a partly filled f shell, and may change the gap and this spectrum markedly.", "The onsets share the error of HSE06's gap. We have no test on such magnets, and in our tests on 44 magnetic insulators of 3d metals HSE06 missed the measured gap by 0.7 eV on average.", "Coordinates of k are in the reciprocal axes of the conventional cell.", "The remaining notes are on the crystal's structure and ground state.", "r²SCAN leaves the 4f electron of trivalent Ce at the Fermi level, which can make an insulator a metal. A partly filled 4f shell has several states in r²SCAN, and a calculation can end in one that is up to 0.1 eV per atom above the lowest.", "r²SCAN+rVV10 can choose the wrong magnetic order, or give one to a crystal that really has none."], "caution": "Some of these results are doubtful; see the notes after them.", "structure": {"cell": {"a": 7.419, "b": 12.852, "c": 7.678, "beta": 108.81}, "sites": [["K", "2a", 0, 0, 0], ["K", "4g", 0, 0.3337, 0], ["Ce", "4h", 0, 0.1667, 0.5], ["Ac", "2d", 0, 0.5, 0.5], ["S", "4i", 0.2276, 0, 0.7132], ["S", "8j", 0.2427, 0.3282, 0.7125]], "relaxed_in": "r²SCAN+rVV10", "starting_structure": "a calculated one from the Alexandria database"}, "values": {"refractive_index_at_long_wavelengths": 1.98, "electronic_permittivity": 3.92, "refractive_index_at_589_nm": 2.03, "refractive_index_at_589_nm_by_polarisation": {"perpendicular to the ab plane": 1.96, "along b": 2.07, "along a": 2.07}, "birefringence_at_long_wavelengths": 0.094, "birefringence_at_589_nm": 0.108, "abbe_number": 26, "onset_of_direct_absorption_at_1_per_μm_eV": 3.2, "onset_above_band_gap_eV": 0.03, "onset_of_direct_absorption_at_10_per_μm_eV": 5.43, "direct_absorption_at_589_nm_per_μm": 0, "efficiency_of_an_ideal_solar_cell_0.5_μm_thick_by_direct_absorption_percent": 2.1}, "ground_state": {"method": "r²SCAN+rVV10", "program": "dft", "energy_above_hull_meV_per_atom": 4, "magnetic_order": "antiferromagnetic", "kind_of_order_is_decided_in_this_method": false}, "notes_on_the_results": {"notes": ["Every transition is moved up by 2.15 eV, which makes the least direct gap 3.17 eV, as in HSE06. That is also its band gap.", "The transition across r²SCAN+rVV10's least direct gap, at the zone-boundary point k = (0, 1, 0), is weak: its Kane energy 2|p|²/m is 0.01 eV, as a mean over polarisations. The first transition at that point whose mean Kane energy is 1 eV or more lies 2.23 eV higher.", "Some polarisation reaches 1 per μm at 3.19 eV, and at 3.83 eV all of them do, a spread of 0.65 eV. The first polarisation lies along a and the last nearly perpendicular to the ab plane, 85° apart. In between, the strongest absorption falls back to 0.68 per μm, at 3.38 eV.", "Up to 10 eV, the mean ε₂, smoothed by 0.1 eV, has peaks of 4.9 at 6.5 eV and 7.3 at 8.9 eV.", "Sunlight (AM1.5G) offers 1.2 mA/cm² above the band gap of 3.17 eV, of which a film 500 nm thick on a mirror, with no reflection at its front, absorbs 0.8. With only the radiative loss of a perfect absorber with that gap, a film's efficiency would be 2.1%. That is as uncertain as the absorption near the edge.", "The shift exceeds the gap that it corrects, so the strength of the absorption near the edge is uncertain. Where that absorption is strong, the index is uncertain too, even at long wavelengths. In a magnet one shift for all transitions is crude, and those within an ion's own shell, which colour many such crystals, are missing. r²SCAN+rVV10 misplaces the f levels of Ce, so the transitions from or to them are unreliable.", "The remaining notes are on the crystal's structure and ground state.", "The magnetic order is undecided, since the lowest states are too close to rank with confidence.", "The gap depends on the order: in r²SCAN+rVV10 and on the same k-points, another state, with a net moment of 2.0 μB per formula unit, has a gap that is 0.11 eV narrower.", "Beside the open 4f shell of trivalent Ce, the gap in r²SCAN+rVV10 usually opens at the 4f levels, and one of this size was typically a third of HSE06's in our tests."]}, "run_times": {"this_property": ["HSE06 single point with band energies (12 atoms, 3×3×3 k-mesh, bands at 6 k-points, spin-polarised): 5.0 min on 32 vCPUs (Intel Xeon).", "r²SCAN+rVV10 single point with independent-particle optics, 2 runs (12 atoms, 5×5×5 k-mesh, spin-polarised): 97 s (1 k-point for the optics, 56 empty bands) and 8.3 min (98 empty bands, k·p interpolation between the k-points) on 16 vCPUs.", "Together these used 5.3 vCPU-hours."]}}